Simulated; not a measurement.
{"formula": "In2HfI2Cl4", "space_group": "C2/m", "property": "relaxed structure and formation energy", "method": {"name": "r²SCAN+rVV10", "program": "dft"}, "notes": ["A learned potential took the relaxation's first steps, and DFT finished it. No distortion of lower symmetry was looked for, except any that an order of spins or orbitals brings, so the crystal may be unstable against one.", "The values with spin–orbit coupling rest on a further run, with no atom moved. All the others leave it out.", "The hull is built from a list of measured and predicted phases of these elements, in the same method. Most of those were relaxed by a learned potential and then loosely by DFT, which in a few left the potential's cell as it was.", "In our tests the cohesive energies of 22 transition metals missed by 0.4 eV per atom on average, and a compound carries its elements' errors in proportion.", "The formation energy is relative to fcc In, hcp Hf, solid I₂ and Cl₂ molecules.", "Our list of phases has no other structure of this formula, so none was compared.", "The gap of a halide in r²SCAN+rVV10 is typically 25 to 35% too narrow, by our tests."], "caution": "Some of these results are doubtful; see the notes after them.", "values": {"formation_energy_eV_per_atom": -1.387, "energy_above_hull_meV_per_atom": 49, "cohesive_energy_eV_per_atom": 3.62, "band_gap_eV": 2.3, "gap_is_direct": false, "least_direct_gap_eV": 2.78, "density_g_per_cm3": 4.51, "volume_Å3_per_atom": 32.9, "magnetic_order": "none", "formation_energy_with_spin_orbit_eV_per_atom": -1.378, "band_gap_with_spin_orbit_eV": 2.21, "least_direct_gap_with_spin_orbit_eV": 2.63, "dimensions_of_bonding": 3, "is_polar": false, "nearest_neighbours_Å": {"Hf–Cl": 2.44, "Hf–I": 2.85, "In–Cl": 3.17}, "neighbours": {"In": "4 Cl (2 at 3.17 and 2 at 3.20 Å) and 3 I (1 at 3.52 and 2 at 3.63 Å)", "Hf": "4 Cl at 2.44 Å and 2 I at 2.85 Å [HfCl₄I₂ octahedron]", "I": "1 Hf at 2.85 Å and 3 In (1 at 3.52 and 2 at 3.63 Å)", "Cl": "1 Hf at 2.44 Å and 2 In at 3.17 and 3.20 Å"}, "lowest_mixture_of_other_formulas": [{"formula": "HfCl4", "space_group": "P2/c", "share_of_atoms": 0.556, "formation_energy_eV_per_atom": -2.168, "structure_is_from": "the Materials Project"}, {"formula": "InI", "space_group": "Cmcm", "share_of_atoms": 0.444, "formation_energy_eV_per_atom": -0.522, "structure_is_from": "the Materials Project"}], "energy_above_that_mixture_meV_per_atom": 49}, "structure": {"cell": {"a": 12.189, "b": 7.011, "c": 6.952, "beta": 94.58}, "sites": [["In", "4i", 0.3227, 0, 0.7684], ["Hf", "2a", 0, 0, 0], ["I", "4i", 0.1424, 0, 0.3462], ["Cl", "8j", 0.1122, 0.2463, 0.8629]], "relaxed_in": "r²SCAN+rVV10", "before_relaxation": {"source": "a calculated one from the Alexandria database", "space_group": "C2/m", "cell": {"a": 13.006, "b": 7.13, "c": 8.044, "beta": 108.78}, "sites": [["In", "4i", 0.2698, 0, 0.7882], ["Hf", "2a", 0, 0, 0], ["I", "4i", 0.1861, 0, 0.3157], ["Cl", "8j", 0.087, 0.2415, 0.8744]]}}, "notes_on_the_results": {"notes": ["The crystal's relaxation moved far from the starting structure.", "Through its 3 I and 4 Cl, In shares edges with 4 In and 3 Hf, and corners with 2 In and 1 Hf. Through its 2 I and 4 Cl, Hf shares edges with 6 In, and corners with 2 In.", "No moments survive from a start with parallel spins.", "The band gap is indirect, from the zone-boundary point k = (0.5, 0.5, 0) to the zone-boundary point k = (1, 0, 0). The least direct gap lies at the zone-boundary point k = (0.5, 0.5, 0). Here k is in the reciprocal axes of the conventional cell."], "on_the_method": {"known_error": "On compounds with a large volume per atom in our tests, it missed measured formation enthalpies by 0.06 eV per atom and volumes by 1.7% on average. Its competing phases and elements may have used any of our builds. Put on one zero, their energies agreed within 0.13 meV per atom in nine of ten, but about one magnetic run in fifty ended in another state."}}, "run_times": {"relaxation_and_ground_state": ["The learned potential PET-MAD, first guess at the structure, which DFT may not use (9 atoms): 15 s on 4 vCPUs (AMD EPYC).", "r²SCAN+rVV10 single point, 2 runs (9 atoms): 9 s (24 k-points) and 13 s (30 k-points, spin-polarised) on 4 vCPUs (Intel Xeon).", "r²SCAN+rVV10 relaxation, 3 runs (9 atoms): from 8 s (30 k-points, 11 steps) to 10 s (135 k-points, 2 steps) on 16 vCPUs, summing to 27 s.", "r²SCAN+rVV10 single point with band energies, 2 runs (9 atoms, 36 k-points): 4 s (bands at 76 k-points) and 5 s (bands at 56 k-points) on 16 vCPUs.", "r²SCAN+rVV10 single point with band energies (9 atoms, 36 k-points, bands at 17 k-points): 10 s on 4 vCPUs (Intel Xeon).", "r²SCAN+rVV10+SOC single point with band energies (9 atoms, 24 k-points, bands at 11 k-points): 12 s on 16 vCPUs (Intel Xeon).", "Together these used 16 vCPU-minutes."]}}